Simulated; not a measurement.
{"formula": "LiCeOSe", "space_group": "P4/nmm", "property": "band gap", "method": {"name": "HSE06, without phonons or spin–orbit coupling", "program": "dft", "known_error": "We have no test on such magnets, and in our tests on 44 magnetic insulators of 3d metals HSE06 missed the measured gap by 0.7 eV on average."}, "notes": ["Whether the gap is direct is judged in the zone of the magnetic cell, which is twice as large as the crystal's primitive cell and folds its bands.", "The remaining notes are on the crystal's structure and ground state.", "r²SCAN leaves the 4f electron of trivalent Ce at the Fermi level, which can make an insulator a metal. A partly filled 4f shell has several states in r²SCAN, and a calculation can end in one that is up to 0.1 eV per atom above the lowest.", "r²SCAN can choose the wrong magnetic order, or give one to a crystal that really has none."], "caution": "The crystal's structure or ground state is in some doubt; see the notes after the results.", "structure": {"origin_choice": 2, "cell": {"a": 4.055, "c": 9.016}, "sites": [["Li", "2a", 0.75, 0.25, 0], ["Ce", "2c", 0.25, 0.25, 0.3672], ["O", "2b", 0.75, 0.25, 0.5], ["Se", "2c", 0.25, 0.25, 0.8282]], "relaxed_in": "r²SCAN", "starting_structure": "a calculated one from the Open Quantum Materials Database"}, "values": {"band_gap_eV": 2.94, "gap_type": "direct", "least_direct_gap_eV": 2.94}, "ground_state": {"method": "r²SCAN", "program": "dft", "energy_above_hull_meV_per_atom": 0, "band_gap_eV": 0.69, "magnetic_order": "antiferromagnetic", "kind_of_order_is_decided_in_this_method": false}, "notes_on_the_results": {"notes": ["The remaining notes are on the crystal's structure and ground state.", "The magnetic order is undecided, since the states that were compared may fill their orbitals differently.", "In its magnetic order, a distortion shifts atoms by up to 0.01 Å, which is averaged out in the structure that is given."]}, "run_times": {"this_property": ["HSE06 single point with band energies (16 atoms, 45 k-points, bands at 9 k-points, spin-polarised): 47 min on 16 vCPUs (Intel Xeon)."]}}